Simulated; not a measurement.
{"fragment": "CCHCO", "formula": "C3HO", "face": "Pt(111)", "about": "Part of a network of reactions for the thermal atomic layer deposition of Pt on itself. The slab was cut from the crystal at rev-vdW-DF2's lattice (a = 3.954 Å), and is 6.8 Å thick, with its lowest 50% of atoms held. In rev-vdW-DF2's tests of this slab with Cl, CO and an adatom, a finer k-mesh than the energies' moved an energy of adsorption by up to 0.02 eV (1.5%), a wider cell (where the site was the same) by 0.03 eV (1.7%), and more held layers by 0.04 eV (2.7%), where the percentages are of those energies' mean size.", "method": "Plane-wave PAW DFT. rev-vdW-DF2 made the structures and vibrations, from starts that learned potentials proposed, and r²SCAN+rVV10, optB88-vdW and RPBE are single points on those structures. optB88-vdW is close kin to rev-vdW-DF2, so their agreement shows little, and RPBE has no dispersion, so it binds large fragments too weakly. A star marks what is adsorbed. Each fragment is alone in its cell on a clean face, where a film that grows is crowded and rough. Energies are electronic, with no zero-point energy unless they say so. The slab is Pt76, with its lowest 38 atoms held, in a cell of 1.29 nm² by 22.5 Å, with a dipole correction. Its k-mesh is 2×2 shifted for structures and 3×3 shifted for energies, which are extrapolated from a Gaussian smearing of 0.2 eV. Each energy had a search for lower electronic states. rev-vdW-DF2's also tested for a magnet, and the other methods have spin only where it found one. Free molecules and solids were relaxed in rev-vdW-DF2 too, in cells and meshes of their own, and each method has one cutoff for them and the slab. Atoms count as bonded within 1.22 times the sum of their covalent radii plus 0.1 Å, and hollows of different stacking aren't told apart. Wavenumbers are with the slab held still, so by the reduced mass the stretch of a bond to one of its atoms is too low, by up to about half where that atom is much the lighter.", "search": "The learned potential PET-MAD relaxed 112 starts, which were made by docking it at random sites. It then tried 64 changes to the lowest. Another learned potential relaxed 144 more starts. DFT relaxed 2 of the proposed structures.", "known_errors": ["Against 9 binding energies of H, O and small molecules on Ru, Rh and Ir, derived from measurements, the mean absolute error was 0.33 eV (29% of the mean size) in rev-vdW-DF2, 0.49 (43%) in r²SCAN+rVV10, 0.33 (29%) in optB88-vdW and 0.29 (25%) in RPBE. In rev-vdW-DF2, all of them were too strong. RPBE's error is mostly that of NH₃ and two alkanes, which it binds too weakly or not at all. In rev-vdW-DF2, 7 differences between them of over 0.2 eV (0.61 on average) were 25% off, and 100% had the right sign. So rev-vdW-DF2 missed our pass mark (0.2 eV and 25%, with differences under 50% off and 85% right in sign). Trends between faces are barely tested. No measured case had a halogen, a precursor or a large ligand, or was on Mo or a compound.", "A random 75 early fragments were searched again, about three times as hard and from another seed. In rev-vdW-DF2 that found a state over 0.1 eV lower (3% of a mean formation energy) in 6 of them, by at most 0.8 eV. The larger ones among them had had about 50 to 65 starts on PET-MAD, where later ones have 112."], "formation_energy_eV": {"reaction": "3 CH4(g) + H2O(g) → CCHCO* + 6.5 H2(g)", "rev-vdW-DF2": 3.75, "r²SCAN+rVV10": 4.0, "optB88-vdW": 3.8, "RPBE": 4.93, "range": "1.18 eV, 29% of their mean size (0.25 eV without RPBE)", "signs": "agree"}, "in_rev-vdW-DF2": {"bonded": "C to 3 Pt; C to 1 Pt (×2)", "bonds_to_the_slab_Å": {"C1–Pt(s)": [1.97, 1.98, 2.12], "C2–Pt(s)": [2.17], "C4–Pt(s)": [2.05]}, "own_bonds_Å": {"C1–C2": 1.43, "C2–H3": 1.1, "C2–C4": 1.51, "C4–O5": 1.2}, "bader_charge_e": -0.23, "bader_charges_e": {"C1": -0.23, "C2": -0.04, "H3": 0.11, "C4": 0.95, "O5": -1.03}, "work_function_eV": {"clean": 5.95, "with_it": 5.88}, "d_band_centre_of_the_bonded_atoms_when_clean_eV": -2.18, "largest_move_of_a_slab_atom_Å": 0.24, "wavenumbers_cm-1": "66 195 286 305 407 435 522 565 660 830 903 1121 1270 1734 3045", "poses_and_their_eV_above_it_on_the_structures_mesh": [["C to 3 Pt; C to 1 Pt (×2)", 0.0], ["C to 3 Pt; C to 1 Pt (×2)", 0.2]], "structure_Å": "C1 0.00 0.00 1.08; C2 -0.91 0.62 1.99; H3 -0.58 1.25 2.83; C4 -2.30 0.04 2.07; O5 -2.94 -0.11 3.07; Pt(s) -0.53 -1.57 0.02; Pt(s) -0.97 1.56 0.03; Pt(s) 1.75 0.25 0.19; Pt(s) -3.07 -0.31 0.21"}, "run_times": ["a search for a fragment's poses with the learned potential PET-MAD (81 atoms): 597 s on 16 vCPUs (AMD EPYC).", "relaxations with a learned potential, and not DFT (81 atoms): 20 s on one shared H100.", "rev-vdW-DF2 relaxation of a slab, 3 runs (76 to 81 atoms): 85 to 211 s each on 16 vCPUs (AMD EPYC, Intel Xeon).", "rev-vdW-DF2 single point on a slab, with a search for lower electronic states, 3 runs (76 to 81 atoms): 46 to 644 s each on 16 vCPUs (AMD EPYC, Intel Xeon).", "r²SCAN+rVV10 single point on a slab, with a search for lower electronic states, 2 runs (76 to 81 atoms): 208 to 254 s each on 16 vCPUs (AMD EPYC).", "optB88-vdW single point on a slab, with a search for lower electronic states, 2 runs (76 to 81 atoms): 71 to 113 s each on 16 vCPUs (AMD EPYC, Intel Xeon).", "RPBE single point on a slab, with a search for lower electronic states, 2 runs (76 to 81 atoms): 57 to 78 s each on 16 vCPUs (AMD EPYC).", "rev-vdW-DF2 force constants of an adsorbate by finite differences in the DFT code (81 atoms): 677 s on 16 vCPUs (AMD EPYC)."]}